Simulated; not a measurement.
{"formula": "Mn3Ni9Ga4", "space_group": "P4/mmm", "property": "orbital make-up of the electronic states", "method": {"name": "r²SCAN, with Löwdin's projections of the states", "program": "our DFT code", "known_error": "In our tests on 61 crystals, our DFT code and VASP agreed within 0.05 eV on a centre and 1 point on a share nine times in ten, but another choice of orbitals often changes a share by 10 to 60% of itself, and typically moves a centre by 0.1 eV, or by 0.3 for an early metal's d and 0.7 for a metal's p."}, "notes": ["Our DFT code projects the states on free atoms' orbitals, made orthogonal by Löwdin's method, and our own script averages over energy, so counts and shares are approximate.", "A shell's centre is the mean energy of the middle 80% of its filled states, over all its element's atoms, and its marks are the means around their 10% and 90% points. Its count includes its share of the bonds, so a formally empty shell has one too.", "Energies are from the Fermi level, and states are counted down to −12 eV, or −17 for Ga 4s and Ga 4p. A shell may have gaps between its marks, so its centre is a mean and needn't be a level. Weight in a distant band can pull a mark far out, and the centre too.", "Densities of states are of both spins, and are converged to about 5%, except beside narrow peaks and in dips. Those at the Fermi level are averaged over about 0.1 eV, so beside a steep edge they take in its tail.", "The rest of the states lies in shells that aren't named, such as most elements' outer s, or in no orbital, as between the atoms. Most metals' empty p shells aren't projected on, so their neighbours' counts and shares take in part of that weight.", "The remaining notes are on the crystal's structure and ground state.", "r²SCAN can give a metal moments that are too large, or that the real one lacks, and can choose the wrong order."], "structure": {"cell": {"a": 5.39, "c": 6.478}, "sites": [["Mn", "1a", 0, 0, 0], ["Mn", "2e", 0, 0.5, 0.5], ["Ni", "1c", 0.5, 0.5, 0], ["Ni", "8r", 0.2544, 0.2544, 0.2476], ["Ga", "1b", 0, 0, 0.5], ["Ga", "1d", 0.5, 0.5, 0.5], ["Ga", "2f", 0, 0.5, 0]], "relaxed_in": "r²SCAN", "starting_structure": "a calculated one from the Materials Project"}, "values": {"filled_shells": {"Mn 3d": {"electrons_per_atom": 5.6, "centre_eV": -3.0, "lower_mark_eV": -4.9, "upper_mark_eV": -1.2}, "Ni 3d": {"electrons_per_atom": 8.9, "centre_eV": -2.3, "lower_mark_eV": -4.0, "upper_mark_eV": -1.0}, "Ga 4s": {"electrons_per_atom": 1.3, "centre_eV": -7.8, "lower_mark_eV": -9.8, "upper_mark_eV": -3.3}, "Ga 4p": {"electrons_per_atom": 2.8, "centre_eV": -4.13, "lower_mark_eV": -6.9, "upper_mark_eV": -1.2}}, "states_at_the_fermi_level_per_eV_per_atom": 0.37, "mean_states_per_eV_per_atom_in_ranges_from_the_fermi_level": {"−1.5 to 0 eV": 0.96, "−0.3 to 0 eV": 0.35, "0 to 0.3 eV": 0.43, "0 to 1.5 eV": 0.49}, "shares_at_the_fermi_level_percent": {"Ni 3d": 60, "Ga 4p": 17, "Mn 3d": 10, "Ga 4s": 3, "the rest": 10}, "states_at_the_fermi_level_per_eV_per_atom_of_its_element": {"Mn 3d": 0.2, "Ni 3d": 0.4, "Ga 4s": 0.043, "Ga 4p": 0.25}}, "ground_state": {"method": "r²SCAN", "program": "our DFT code", "energy_above_hull_meV_per_atom": 7, "magnetic_order": "ferromagnetic"}, "notes_on_the_results": {"notes": ["Within 1.5 eV of the Fermi level the density of states, per eV and atom and averaged over about 0.1 eV, is highest (2.21) at −1.35 eV. Within 1.5 eV of the Fermi level it is lowest (0.33) at −0.15 eV."]}, "run_times": {"this_property": ["Our DFT code, r²SCAN single point with density of states (16 atoms, 294 k-points, 1,440-point k-mesh for the density of states, spin-polarised): 90 s on 16 vCPUs (Intel Xeon)."]}}